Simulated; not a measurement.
{"fragment": "HCHO", "formula": "CH2O", "face": "MnP-type RhSi(011)", "about": "Part of a network of reactions for the thermal atomic layer deposition of RhSi on itself. The slab was cut from the crystal at rev-vdW-DF2's lattice (a = 5.570, b = 3.107, c = 6.393 Å), and is 7.0 Å thick, with its lowest 50% of atoms held and Si outermost. In rev-vdW-DF2 it had the lowest surface energy of 38 endings of 9 low-index faces that aren't polar, each in its smallest cell, at chemical potentials midway between those of the film's equilibria with its two neighbouring solids. In rev-vdW-DF2's tests of this slab with Cl, CO and an adatom, a finer k-mesh than the energies' moved an energy of adsorption by up to 0.02 eV (1.2%), and more held layers by 0.05 eV (3.8%), where the percentages are of those energies' mean size. The film is taken to be this form of the crystal, though it may grow in another, or be amorphous.", "method": "Plane-wave PAW DFT. rev-vdW-DF2 made the structures and vibrations, from starts that learned potentials proposed, and r²SCAN+rVV10, optB88-vdW and RPBE are single points on those structures. optB88-vdW is close kin to rev-vdW-DF2, so their agreement shows little, and RPBE has no dispersion, so it binds large fragments too weakly. A star marks what is adsorbed. Each fragment is alone in its cell on a clean face, where a film that grows is crowded and rough. Energies are electronic, with no zero-point energy unless they say so. The slab is Rh48Si48, with its lowest 48 atoms held, in a cell of 1.58 nm² by 22.5 Å, with a dipole correction. Its k-mesh is 2×2 shifted for structures and 2×2 shifted for energies, which are extrapolated from a Gaussian smearing of 0.2 eV. Each energy had a search for lower electronic states. rev-vdW-DF2's also tested for a magnet, and the other methods have spin only where it found one. Free molecules and solids were relaxed in rev-vdW-DF2 too, in cells and meshes of their own, and each method has one cutoff for them and the slab. Atoms count as bonded within 1.22 times the sum of their covalent radii plus 0.1 Å, and hollows of different stacking aren't told apart. Wavenumbers are with the slab held still, so by the reduced mass the stretch of a bond to one of its atoms is too low, by up to about half where that atom is much the lighter.", "search": "The learned potential PET-MAD relaxed 40 starts, which were made by docking it at random sites. It then tried 16 changes to the lowest. Another learned potential relaxed 96 more starts. DFT relaxed 3 of the proposed structures.", "known_errors": ["Against 9 binding energies of H, O and small molecules on Ru, Rh and Ir, derived from measurements, the mean absolute error was 0.33 eV (29% of the mean size) in rev-vdW-DF2, 0.49 (43%) in r²SCAN+rVV10, 0.33 (29%) in optB88-vdW and 0.29 (25%) in RPBE. In rev-vdW-DF2, all of them were too strong. RPBE's error is mostly that of NH₃ and two alkanes, which it binds too weakly or not at all. In rev-vdW-DF2, 7 differences between them of over 0.2 eV (0.61 on average) were 25% off, and 100% had the right sign. So rev-vdW-DF2 missed our pass mark (0.2 eV and 25%, with differences under 50% off and 85% right in sign). Trends between faces are barely tested. No measured case had a halogen, a precursor or a large ligand, or was on Mo or a compound.", "A random 75 early fragments were searched again, about three times as hard and from another seed. In rev-vdW-DF2 that found a state over 0.1 eV lower (3% of a mean formation energy) in 6 of them, by at most 0.8 eV. The larger ones among them had had about 50 to 65 starts on PET-MAD, where later ones have 112."], "adsorption_energy_eV": {"reaction": "HCHO(g) → HCHO*", "rev-vdW-DF2": -1.63, "r²SCAN+rVV10": -1.86, "optB88-vdW": -1.62, "RPBE": -0.96, "range": "0.90 eV, 59% of their mean size (0.24 eV without RPBE)", "signs": "agree"}, "formation_energy_eV": {"reaction": "CH4(g) + H2O(g) → HCHO* + 2 H2(g)", "rev-vdW-DF2": 0.71, "r²SCAN+rVV10": 0.75, "optB88-vdW": 0.65, "RPBE": 1.41, "range": "0.76 eV, 86% of their mean size (0.10 eV without RPBE)", "signs": "agree"}, "desorption": {"about": "Whole, by detailed balance with an ideal gas, assuming that every collision sticks with no barrier, on 15 sites a nm². It may react sooner. The adsorbate's atoms vibrate harmonically on a rigid slab, with imaginary modes and those under 50 cm⁻¹ raised to that, which understates the entropy of what is loosely bound.", "°C": [200, 300, 400], "rev-vdW-DF2_zero_point_change_on_adsorbing_eV": 0.09, "free_energy_of_adsorption_at_10_Pa_eV": {"rev-vdW-DF2": [-0.31, -0.05, 0.21], "r²SCAN+rVV10": [-0.54, -0.28, -0.02], "optB88-vdW": [-0.3, -0.04, 0.22], "RPBE": [0.36, 0.62, 0.87]}, "log10_rate_constant_per_s": {"rev-vdW-DF2": [0.8, 3.7, 5.6], "r²SCAN+rVV10": [-1.6, 1.7, 3.9], "optB88-vdW": [1.0, 3.8, 5.7], "RPBE": [8.0, 9.5, 10.6], "range": [9.6, 7.8, 6.7], "range_without_RPBE": [2.6, 2.1, 1.8]}}, "in_rev-vdW-DF2": {"bonded": "C to 1 Rh and 1 Si; O to 1 Si", "bonds_to_the_slab_Å": {"C1–Rh(s)": [2.18], "C1–Si(s)": [2.38], "O4–Si(s)": [1.68]}, "own_bonds_Å": {"C1–H2": 1.1, "C1–H3": 1.11, "C1–O4": 1.43}, "bader_charge_e": -0.91, "bader_charges_e": {"C1": 0.33, "H2": 0.03, "H3": 0.02, "O4": -1.28}, "work_function_eV": {"clean": 4.84, "with_it": 4.94}, "d_band_centre_of_the_bonded_atoms_when_clean_eV": -2.06, "largest_move_of_a_slab_atom_Å": 0.21, "wavenumbers_cm-1": "133 194 206 448 642 677 891 1127 1144 1404 2869 2991", "poses_and_their_eV_above_it_on_the_structures_mesh": [["C to 1 Rh and 1 Si; O to 1 Si", 0.0], ["C to 1 Rh and 1 Si; O to 1 Si", 0.06], ["C to 1 Si; O to 1 Si", 0.23]], "structure_Å": "C1 0.00 0.00 1.42; H2 0.72 0.56 2.02; H3 -1.02 0.38 1.61; O4 0.05 -1.39 1.74; Rh(s) 0.55 0.27 -0.67; Si(s) 0.33 -2.01 0.20"}, "run_times": ["a search for a fragment's poses with the learned potential PET-MAD (100 atoms): 216 s on 16 vCPUs (AMD EPYC).", "relaxations with a learned potential, and not DFT (100 atoms): 18 s on one shared H100.", "rev-vdW-DF2 relaxation of a slab, 4 runs (96 to 100 atoms): 34 to 187 s each on 16 vCPUs (AMD EPYC).", "rev-vdW-DF2 single point on a slab, with a search for lower electronic states, 3 runs (96 to 100 atoms): 20 to 415 s each on 16 vCPUs (AMD EPYC).", "r²SCAN+rVV10 single point on a slab, with a search for lower electronic states, 2 runs (96 to 100 atoms): 98 to 133 s each on 16 vCPUs (AMD EPYC).", "optB88-vdW single point on a slab, with a search for lower electronic states, 2 runs (96 to 100 atoms): 34 to 54 s each on 16 vCPUs (AMD EPYC).", "RPBE single point on a slab, with a search for lower electronic states, 2 runs (96 to 100 atoms): 19 to 43 s each on 16 vCPUs (AMD EPYC).", "rev-vdW-DF2 force constants of an adsorbate by finite differences in the DFT code (100 atoms): 444 s on 16 vCPUs (AMD EPYC)."]}